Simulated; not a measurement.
{"material": "amorphous As₂₉Te₇₁", "family": "infrared chalcogenide glasses", "design": {"base": "Te", "second": "As", "second_percent": 29, "third": null, "third_percent": 0, "fourth": null, "fourth_percent": 0}, "nominal_atomic_percent": {"As": 29.0, "Te": 71.0}, "method": "One cell of this glass. A learned potential (a NEP) made a melt of about 100 atoms at 1400 K. The DFT code then cooled it on r²SCAN+rVV10's own forces, from 1200 to 300 K at 14 K/ps under 0.3 GPa, at Γ, with large-core PAW datasets, a cutoff of 300 eV, a smearing of 0.15 eV, steps of 12 fs and a loose convergence of the electrons. It then relaxed the atoms and the volume at 0 K, with its usual datasets. One cell's values scatter about the glass's. The load was chosen to bring six trial glasses near their measured densities when a learned potential cooled them. So fast a quench leaves more disorder than a real glass has, and the composition may really crystallise or unmix. The DFT code calculated the cells in r²SCAN+rVV10 at Γ, without spin. A cell counts as relaxed if no force is over 0.15 eV/Å. A learned potential proposes how the ions follow a strain or a field, and directions in which it slides are pinned. That can leave one cell's modulus a fifth too high. The moduli are Voigt's averages, an upper bound. Neighbours are counted within 0.4 Å of the sum of their covalent radii but not across four-membered rings, and their means are over the atoms. The mean bond length averages each kind of bond's median. The formation energy is from the elements' crystals, in the same build and at the same cutoff but on their own k-meshes, with no correction. The electrons' responses are plain r²SCAN's. ε∞ and the Born charges are by perturbation theory, on a shifted 2×2×2 mesh. The spectrum is the DFT code's, of independent electrons on a 2×2×2 mesh, with the empty bands raised by HSE06's shift. Tauc's line is fitted where α is 100,000 to 400,000 per cm. The index is at 1550 nm, from that spectrum alone. The index leaves out the defects' absorption, below the Tauc gap or under 0.25 eV in r²SCAN. From that cut up to the foot of the range of Tauc's fit, or to 0.2 eV above the cut if that is higher, ε₂ is capped by a curve of Tauc's form, (1 − cut/E)², which is scaled to meet the spectrum there, so that ε₂ falls to zero with no step. That shape is a choice. The cut, and the share of ε₂ that the cap keeps, are the whole glass's. A nearly gapless cell's index can be a fifth from the others'. In plain r²SCAN this cell's gap is 0.72 eV at Γ, but 0.62 eV on the spectrum's mesh, so a gap at Γ overstates its band gap.", "check_against_measurements": "None of these values has been checked against measurements.", "atoms_in_the_cell": {"As": 28, "Te": 69}, "density_g_per_cm3": 5.334, "youngs_modulus_gpa": null, "mean_coordination": 2.33, "mean_bond_length_angstrom": 2.684, "formation_energy_ev_per_atom": 0.113, "static_dielectric_constant": 24.841, "refractive_index": 4.085, "tauc_gap_ev": 0.788, "bulk_modulus_gpa": null, "shear_modulus_gpa": null, "electronic_dielectric_constant": 14.83, "hse06_gap_between_levels_at_gamma_ev": 1.054, "failures": [], "structure_relaxed_by_dft": {"cubic_cell_side_angstrom": 15.028, "positions_angstrom": {"As": [[12.729, 12.351, 8.155], [4.497, 3.604, 11.807], [13.954, 9.69, 0.632], [11.135, 2.579, 9.845], [0.409, 3.553, 14.739], [5.984, 7.611, 9.149], [9.885, 14.027, 1.232], [12.578, 7.997, 8.557], [9.069, 11.846, 12.171], [10.753, 4.32, 8.085], [11.997, 12.923, 10.45], [0.33, 9.069, 6.298], [7.705, 2.094, 11.603], [2.45, 12.287, 2.398], [12.934, 9.308, 6.501], [5.304, 8.393, 6.859], [8.589, 4.675, 9.276], [13.088, 11.703, 14.528], [5.611, 5.379, 4.365], [0.854, 6.683, 6.733], [8.949, 9.418, 12.849], [4.338, 2.723, 14.131], [8.785, 0.139, 12.636], [11.716, 14.441, 7.293], [6.432, 1.259, 4.993], [7.664, 8.332, 3.251], [13.059, 3.877, 14.131], [3.026, 3.209, 5.565]], "Te": [[13.487, 12.948, 1.84], [9.346, 0.131, 3.55], [6.435, 8.93, 12.22], [7.764, 0.18, 0.121], [1.896, 7.25, 9.065], [3.695, 5.121, 0.062], [0.427, 9.064, 3.67], [6.375, 3.19, 3.182], [7.221, 13.287, 8.989], [8.598, 7.303, 9.048], [12.047, 10.426, 11.297], [5.295, 1.279, 10.919], [4.388, 1.291, 6.689], [1.626, 4.798, 2.77], [13.001, 3.0, 2.946], [3.223, 9.58, 8.194], [11.61, 7.618, 5.04], [12.862, 5.878, 0.858], [3.028, 8.293, 3.188], [5.484, 9.598, 14.848], [3.121, 13.766, 0.321], [13.104, 14.614, 5.094], [6.923, 5.906, 13.049], [0.216, 13.059, 8.306], [2.195, 2.108, 3.299], [7.854, 6.557, 5.217], [6.946, 3.234, 14.269], [5.853, 6.722, 2.107], [0.711, 0.13, 0.705], [1.892, 1.267, 9.164], [6.561, 12.743, 12.165], [13.061, 1.134, 8.844], [4.608, 12.459, 8.379], [0.056, 12.671, 5.533], [3.032, 13.93, 4.475], [14.311, 9.157, 10.17], [3.02, 9.914, 11.383], [13.486, 4.899, 11.776], [10.062, 2.689, 6.095], [10.561, 11.853, 5.153], [11.858, 0.307, 0.099], [1.961, 3.453, 10.923], [9.53, 6.256, 13.704], [14.515, 4.727, 4.579], [9.113, 0.963, 9.407], [9.475, 9.364, 5.84], [12.739, 8.005, 14.079], [4.948, 5.236, 8.61], [14.226, 13.995, 11.384], [10.53, 3.962, 3.673], [0.823, 2.688, 6.987], [11.011, 6.159, 11.187], [5.486, 14.587, 3.196], [9.053, 11.261, 9.596], [1.161, 1.527, 13.208], [13.749, 5.743, 7.933], [8.002, 12.825, 4.182], [9.044, 10.158, 0.336], [12.27, 10.498, 2.625], [7.057, 4.02, 7.261], [3.23, 12.696, 10.827], [6.471, 10.625, 6.289], [10.504, 2.039, 13.351], [1.445, 5.634, 13.525], [2.781, 9.546, 14.172], [6.349, 12.495, 14.926], [4.533, 10.701, 2.796], [0.173, 12.018, 13.049], [9.689, 7.77, 1.625]]}}, "notes_on_the_results": {"why_null": "Values of youngs_modulus_gpa, bulk_modulus_gpa and shear_modulus_gpa that aren't known to be sound are left out."}, "run_times": ["melt and quench on a learned NEP in LAMMPS, and an anneal on PET-MAD-S 1.6, of which only 4 hot melts are used here, 6 runs (97 to 103 atoms): 761 to 1,151 s each on 4 vCPUs (AMD EPYC, Intel Xeon).", "r²SCAN+rVV10 dynamics in the DFT code, for one of a quench's four stages, 16 runs (97 to 103 atoms): 132 to 246 s each on one H100.", "r²SCAN+rVV10 relaxation, 4 runs (97 to 103 atoms): 447 to 718 s each on 8 vCPUs (Intel Xeon).", "r²SCAN optical spectrum and HSE06 levels in the DFT code, 4 runs (97 to 103 atoms): 254 to 525 s each on 16 vCPUs (Intel Xeon).", "r²SCAN+rVV10 elastic constants in the DFT code, with the ions' moves proposed by the learned potential PET-MAD-S 1.6, 4 runs (97 to 103 atoms): 241 to 376 s each on 16 vCPUs (AMD EPYC).", "r²SCAN response to a field in the DFT code, 4 runs (97 to 103 atoms): 25 to 44 s each on one H100.", "r²SCAN+rVV10 force constants in the DFT code, along moves proposed by the learned potential PET-MAD-S 1.6, 4 runs (97 to 103 atoms): 147 to 338 s each on 16 vCPUs (AMD EPYC, Intel Xeon)."]}